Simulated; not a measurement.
{"fragment": "H2", "formula": "H2", "covered_by": "N(CH3)2*, 3 in the cell, or 3.0 a nm²", "face": "RhAl(110)", "about": "Part of a network of reactions for the thermal atomic layer deposition of RhAl on itself. The slab was cut from the crystal at rev-vdW-DF2's lattice (a = 2.990 Å), and is 6.4 Å thick, with its lowest 50% of atoms held and Al and Rh outermost. In rev-vdW-DF2 it had the lowest surface energy of 8 endings of 5 low-index faces that aren't polar, each in its smallest cell, at chemical potentials midway between those of the film's equilibria with its two neighbouring solids. In rev-vdW-DF2's tests of this slab with Cl, CO and an adatom, a finer k-mesh than the energies' moved an energy of adsorption by up to 0.04 eV (2.3%), a wider cell (where the site was the same) by 0.009 eV (0.5%), and more held layers by 0.06 eV (3.7%), where the percentages are of those energies' mean size.", "method": "Plane-wave PAW DFT in our DFT code. rev-vdW-DF2 made the structures and vibrations, from starts that learned potentials proposed, and r²SCAN+rVV10, optB88-vdW and RPBE are single points on those structures. optB88-vdW is close kin to rev-vdW-DF2, so their agreement shows little. RPBE has no dispersion, so it binds large fragments too weakly, to the slab and to each other. A star marks what is adsorbed. Energies are electronic, with no zero-point energy unless they say so. PET-MAD ran with D3 dispersion. The slab is Al32Rh32, with its lowest 32 atoms held, in a cell of 1.01 nm² by 22.5 Å, with a dipole correction. Its k-mesh is 2×2 shifted for structures and 3×3 for energies, which are extrapolated from a Gaussian smearing of 0.2 eV. Each energy had a search for lower electronic states. rev-vdW-DF2's also tested for a magnet, and the other methods have spin only where it found one. In a bond or a structure the slab's atoms are marked (s) and the layer's (l), and z is from the slab's highest atom under the layer alone. Atoms count as bonded within 1.22 times the sum of their covalent radii plus 0.1 Å, and hollows of different stacking aren't told apart. Wavenumbers are with the slab held still, so by the reduced mass the stretch of a bond to one of its atoms is too low, by up to about half where that atom is much the lighter. The layer is held still too, so the stretch of a heavy atom's bond to one of its light atoms can be several times too low. The layer's copies are spectators, and whatever the equation names is added to them. Every structure has that same count, which stay whole on the slab but are arranged anew, and its energy is taken against the layer alone, as its own search arranged it, which needn't be the lowest way. What is added can squeeze the spectators into the rest of a small cell, which can cost more than on a wide face at this coverage. Only a metal atom that is added, bare or in a complex, may bond to spectators, and not if one of its ligands is their like. Any other bond to one counts as another species, and so as another step. Whether such a layer would form, or last at a process's temperature, isn't tested here.", "the_layer_alone_in_rev-vdW-DF2": {"copies_by_their_bonds": {"N to 1 Al and 1 Rh": 3}}, "known_errors": ["Against 9 binding energies of H, O and small molecules on Ru, Rh and Ir, derived from measurements, the mean absolute error was 0.33 eV (29% of the mean size) in rev-vdW-DF2, 0.49 (43%) in r²SCAN+rVV10, 0.33 (29%) in optB88-vdW and 0.29 (25%) in RPBE. In rev-vdW-DF2, all of them were too strong. RPBE's error is mostly that of NH₃ and two alkanes, which it binds too weakly or not at all. In rev-vdW-DF2, 7 differences between them of over 0.2 eV (0.61 on average) were 25% off, and 100% had the right sign. So rev-vdW-DF2 missed our pass mark (0.2 eV and 25%, with differences under 50% off and 85% right in sign). Trends between faces are barely tested. No measured case had a halogen, a precursor or a large ligand, or was on Mo or a compound.", "That check is of clean faces. Among spectators only two values were checked, water's binding among O on Ru and CO's barrier to burning among O on Rh (with 0.44 of a layer, against the measured 0.5), and the mean absolute error was 0.18 eV (20% of the mean size) in rev-vdW-DF2, 0.33 (37%) in r²SCAN+rVV10, 0.18 (21%) in optB88-vdW and 0.27 (30%) in RPBE. These are too few for a pass.", "A lower arrangement may exist. A fragment that is no step's reactant has seldom had such a start.", "Of 161 random states and tops on covered faces, a search twice as long from another seed found one lower by over 0.1 eV for 29 (18%), by 1.12 eV at most, and only a higher one for 25. It found one for 1 of the 2 that had none.", "In 14 random cases with no spin in the narrower cells, VASP's r²SCAN+rVV10 gave the saddles' heights over their two ends within 0.008 eV of this program's on average (1.0% of their mean size), and 0.04 eV at worst."], "search": "The learned potential PET-MAD relaxed 56 starts, and then 32 changes to the lowest. The starts brought the free molecule down onto the layer or into a hole in it, or took its poses from the clean face, so a lower form may lie behind a barrier. Some were set aside, as it broke up (11 starts). Another learned potential relaxed the lowest again. DFT relaxed 6 of the proposed structures.", "reaction": "H2(g) → H2*", "its_energy_eV": {"covered": {"rev-vdW-DF2": -0.3, "r²SCAN+rVV10": -0.48, "optB88-vdW": -0.2, "RPBE": -0.15, "range": "0.33 eV, 117% of their mean size (0.28 eV without RPBE)", "signs": "agree"}, "clean": {"rev-vdW-DF2": -0.52, "r²SCAN+rVV10": -0.71, "optB88-vdW": -0.41, "RPBE": -0.3}}, "rise_from_the_clean_face_eV": {"rev-vdW-DF2": 0.22, "r²SCAN+rVV10": 0.23, "optB88-vdW": 0.21, "RPBE": 0.16, "range": "0.07 eV, 34% of their mean size (0.02 eV without RPBE)", "signs": "agree"}, "entrance": "PET-MAD pressed the molecule through the layer onto the slab and lifted it off in several ways, and DFT relaxed only the highest point of the lowest one or two, with the height of its centre held and springs that keep its bonds from stretching far, which can raise it. A point whose layer then moved by over 0.8 Å is passed over, so the easiest way in may be lower. It lay 5.1 Å from the slab, and at -0.05 eV against the free molecule in rev-vdW-DF2. So no clear barrier over the gas was seen, but the potential may hide one further in.", "in_rev-vdW-DF2": {"bonded": "H to 1 Rh (×2)", "bonded_on_the_clean_face": "H to 1 Rh (×2)", "bonds_to_the_slab_Å": {"H1–Rh(s)": [1.7], "H2–Rh(s)": [1.7]}, "own_bonds_Å": {"H1–H2": 0.94}, "bader_charge_e": -0.07, "bader_charges_e": {"H1": -0.03, "H2": -0.03}, "work_function_eV": {"the_layer_alone": 3.71, "with_it": 3.52}, "wavenumbers_cm-1": "188 372 402 785 1679 2226", "to_the_nearest_spectators_Å": ["H1–H(l) 2.58", "H2–H(l) 2.71", "H1–H(l) 2.81"], "structure_Å": "H1 0.00 0.00 1.37; H2 0.69 -0.63 1.38; Rh(s) 0.34 -0.35 -0.26; H(l) 0.05 2.52 1.95; H(l) 3.16 0.33 1.96; H(l) -2.62 -0.79 1.97"}, "doubts": ["Some of these results are doubtful; see the notes after them."], "notes_on_the_results": {"doubts": ["On PET-MAD 11 of 56 starts of H2* broke up, so it may split where it reaches the slab, as most of those starts put it in a ready hole in the layer. Its state is only the lowest that stayed whole.", "On PET-MAD 6 of 40 starts of H2* on the clean face broke up, so it may split as it lands. Its state is only the lowest that stayed whole."]}, "run_times": ["a search for a fragment's layers with the learned potential PET-MAD (136 atoms): 3,224 s on 16 vCPUs (AMD EPYC).", "anneals by molecular dynamics, and relaxations with a learned potential, and not DFT (91 atoms): 110 s on one shared H100.", "relaxations with a learned potential, and not DFT, 2 runs (91 to 93 atoms): 1 to 2 s each on one shared H100.", "rev-vdW-DF2 relaxation of a slab in our DFT code, 11 runs (91 to 93 atoms): 51 to 326 s each on 16 vCPUs (AMD EPYC, Intel Xeon).", "rev-vdW-DF2 single point on a slab in our DFT code, with a search for lower electronic states, 7 runs (91 to 93 atoms): 28 to 484 s each on 16 vCPUs (AMD EPYC, Intel Xeon).", "a search for a fragment's poses with the learned potential PET-MAD (66 atoms): 281 s on 16 vCPUs (Intel Xeon).", "a search for a fragment's poses among spectators with the learned potential PET-MAD (93 atoms): 619 s on 16 vCPUs (Intel Xeon).", "r²SCAN+rVV10 single point on a slab in our DFT code, with a search for lower electronic states, 4 runs (91 to 93 atoms): 78 to 141 s each on 16 vCPUs (AMD EPYC, Intel Xeon).", "optB88-vdW single point on a slab in our DFT code, with a search for lower electronic states, 4 runs (91 to 93 atoms): 29 to 65 s each on 16 vCPUs (AMD EPYC, Intel Xeon).", "RPBE single point on a slab in our DFT code, with a search for lower electronic states, 4 runs (91 to 93 atoms): 30 to 42 s each on 16 vCPUs (AMD EPYC, Intel Xeon).", "rev-vdW-DF2 force constants of an adsorbate by finite differences in our DFT code (93 atoms): 429 s on 16 vCPUs (Intel Xeon).", "rev-vdW-DF2 relaxation with a molecule's height held in our DFT code, with the learned potential PET-MAD choosing the steps, 2 runs (93 atoms): 44 to 47 s each on 16 vCPUs (AMD EPYC)."]}